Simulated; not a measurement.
{"formula": "MgAu5", "space_group": "C2/m", "property": "relaxed structure and formation energy", "method": {"name": "r²SCAN", "program": "dft", "known_error": "On alloys and other crystals with few anions or none in our tests, it missed measured formation enthalpies by 0.05 eV per atom and volumes by 1.5% on average. Its competing phases and elements may have used any of our builds. Put on one zero, their energies agreed within 0.13 meV per atom in nine of ten, but about one magnetic run in fifty ended in another state."}, "notes": ["A learned potential took the relaxation's first steps, and DFT finished it. No distortion of lower symmetry was looked for, except any that an order of spins or orbitals brings, so the crystal may be unstable against one.", "The values with spin–orbit coupling rest on a further run, with no atom moved. All the others leave it out.", "The hull is built from a list of measured and predicted phases of these elements, in the same method. Most of those were relaxed by a learned potential and then loosely by DFT, which in a few left the potential's cell as it was.", "In our tests the cohesive energies of 22 transition metals missed by 0.4 eV per atom on average, and a compound carries its elements' errors in proportion.", "The states at the Fermi level are averaged over about 0.1 eV.", "A label such as Au1 counts that element's sites, in the structure's order.", "The formation energy is relative to hcp Mg and fcc Au."], "values": {"formation_energy_eV_per_atom": -0.268, "energy_above_hull_meV_per_atom": 11, "cohesive_energy_eV_per_atom": 3.41, "band_gap_eV": 0.0, "states_at_fermi_level_per_eV_per_atom": 0.28, "unenhanced_sommerfeld_coefficient_mJ_per_K2_per_mol_of_atoms": 0.67, "density_g_per_cm3": 16.07, "volume_Å3_per_atom": 17.38, "magnetic_order": "none", "formation_energy_with_spin_orbit_eV_per_atom": -0.272, "band_gap_with_spin_orbit_eV": 0.0, "states_at_fermi_level_with_spin_orbit_per_eV_per_atom": 0.29, "dimensions_of_bonding": 3, "is_polar": false, "nearest_neighbours_Å": {"Au–Au": 2.86, "Mg–Au": 2.86}, "neighbours": {"Mg": "12 Au at 2.86 to 2.96 Å [cuboctahedron]", "Au1": "2 Mg at 2.89 Å and 10 Au (8 at 2.90 and 2 at 3.00 Å) [cuboctahedron]", "Au2": "9 Au at 2.86 to 2.93 Å and 3 Mg (2 at 2.90 and 1 at 2.96 Å) [cuboctahedron]", "Au3": "2 Mg at 2.86 Å and 10 Au at 2.86 to 3.00 Å [cuboctahedron]"}, "lowest_mixture_of_other_formulas": [{"formula": "Mg2Au9", "space_group": "C2/m", "share_of_atoms": 0.833, "formation_energy_eV_per_atom": -0.304, "structure_is_by_analogy": true}, {"formula": "MgAu10", "space_group": "C2/m", "share_of_atoms": 0.167, "formation_energy_eV_per_atom": -0.155, "structure_is_by_analogy": true}], "energy_above_that_mixture_meV_per_atom": 11}, "structure": {"cell": {"a": 9.344, "b": 4.073, "c": 5.787, "beta": 108.72}, "sites": [["Mg", "2a", 0, 0, 0], ["Au", "2c", 0, 0, 0.5], ["Au", "4i", 0.3339, 0, 0.1648], ["Au", "4i", 0.3385, 0, 0.6732]], "relaxed_in": "r²SCAN", "before_relaxation": {"source": "a calculated one from the Alexandria database", "space_group": "C2/m", "cell": {"a": 9.394, "b": 4.012, "c": 6.02, "beta": 108.63}, "sites": [["Mg", "2a", 0, 0, 0], ["Au", "2c", 0, 0, 0.5], ["Au", "4i", 0.3344, 0, 0.1641], ["Au", "4i", 0.3372, 0, 0.6747]]}}, "notes_on_the_results": {"notes": ["Another structure of this formula, one from Alexandria in space group Cmmm, lies 7 meV per atom below the crystal. That structure has a formation energy of −0.275 eV per atom and 17.4 Å³ per atom, and is listed with 6 atoms in its primitive cell. On its own mesh of k-points, that structure's gap is zero in r²SCAN.", "No lower state came from starting with parallel spins."]}, "run_times": {"relaxation_and_ground_state": ["The learned potential PET-MAD, first guess at the structure, which DFT may not use (6 atoms): 12 s on 4 vCPUs (AMD EPYC).", "r²SCAN single point, 5 runs (6 atoms): from 8 s (100 k-points, spin-polarised) to 25 s (972 k-points) on 4 vCPUs (AMD EPYC), summing to 66 s.", "r²SCAN relaxation, 2 runs (6 atoms, 6 steps): 11 s (405 k-points) and 19 s (972 k-points) on 16 vCPUs (AMD EPYC).", "r²SCAN single point with band energies (6 atoms, 480 k-points, bands at 596 k-points): 11 s on 16 vCPUs (AMD EPYC).", "r²SCAN single point with density of states (6 atoms, 240 k-points, 1,920-point k-mesh for the density of states): 9 s on 16 vCPUs (AMD EPYC).", "r²SCAN+SOC single point with density of states (6 atoms, 240 k-points, 1,920-point k-mesh for the density of states): 36 s on 16 vCPUs (AMD EPYC).", "Together these used 28 vCPU-minutes."]}}